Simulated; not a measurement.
{"title": "AlCH₃(g) + H* → AlH(CH₃)*, at a surface Al atom on H-covered AlN(0001)", "sort": "insertion in a surface bond", "process": "epitaxy on AlN from the vapour, or its doping, pretreatment or contamination", "equation": "AlCH₃(g) + H* → AlH(CH₃)*", "surface": "H-covered AlN(0001): the face that ends in Al. Three top atoms in four bear H. The site is a surface Al atom. In the equation, * marks a group on the surface.", "molecules": ["monomethylaluminium"], "series": [{"series": "insertion in a surface bond, as the reaction changes (crystal: AlN; face: (0001); cover of the other sites: H; at a surface Al atom, with one top atom in four uncovered)", "what_changes": "the reaction", "here": "AlCH₃(g) + H* → AlH(CH₃)*"}, {"series": "insertion in a surface bond, as the crystal changes (reaction: AlCH₃(g) + H* → AlH(CH₃)*; face: (0001); cover of the other sites: H)", "what_changes": "the crystal", "here": "AlN, at a surface Al atom, with one top atom in four uncovered"}, {"series": "insertion in a surface bond, as the face changes (reaction: AlCH₃(g) + H* → AlH(CH₃)*; crystal: AlN; cover of the other sites: H)", "what_changes": "the face", "here": "(0001), at a surface Al atom, with one top atom in four uncovered"}], "method": {"slab": "The slab has 8 atomic layers, and was built at the bulk's r²SCAN+rVV10 lattice constants. Its lowest two layers are held, as is the underside's ending of H on three dangling bonds in four and BF₃ on the fourth. The top's reconstruction and cover were chosen, and weren't tested against others. For this record DFT relaxed all but the 45 held atoms of the slab's 126 (Al₄₈B₃N₄₈H₁₈F₉), in a periodic cell of 10.75 by 10.75 Å at 120° (1.00 nm²) that is 27.5 Å high.", "dft": "Plane-wave PAW DFT in our DFT code, with a cutoff of 570 eV (around which the plane waves fade out), a 2×2 mesh of k-points shifted from Γ by 0.5 and 0.5 of a step, Gaussian smearing of 0.02 eV and a dipole correction. Each gas is one molecule in a box, at the same cutoff. Structures were converged on r²SCAN+rVV10's own forces, to 0.03 eV/Å unless a doubt says otherwise, by our optimiser, in which a learned potential only chooses the next point. Each energy is then a single point with a search for lower electronic states, magnetic ones included. The values in HSE06-D3(BJ), rev-vdW-DF2, RPBE and ωB97M-V are such single points on r²SCAN+rVV10's structures, and not those methods' own minima or saddles. RPBE has no dispersion term, so can put a state that dispersion binds, as it does a large adsorbed molecule, far too high.", "search": "Paths were searched with the potential PET-MAD (PET-MAD-S 1.6, learned from r²SCAN without spin), with D3(BJ) added. From 1 choice of reacting atoms it relaxed 112 poses with the bonds half made, tried to climb from 22 of them to saddles, and drove the bonds from 10 other starts, and found 14 paths, repeats included. 3 of the lowest paths were then tried in DFT. The record gives one that runs downhill from the gas if there is one, and otherwise the lowest, preferring those without side reactions. Each saddle has a negative curvature in DFT, and was followed down on both sides. A lower path, or another reaction altogether, may exist. Any barrier between the gas and the path's start wasn't searched for in DFT.", "zero_point_terms": "They are harmonic, from the vibrations of 10 atoms at and around the reacting bonds, with all the others held. Each is for r²SCAN+rVV10's own states, and needn't suit a method whose value is between others.", "warnings": "The optimiser's points go through the program's interface for dynamics, which can warn of a trajectory's energy whenever the search jumps to an unrelated structure. A real change of electronic state at a given structure shows against its single point, and is then listed as a doubt."}, "known_errors": ["This sort of step hasn't been checked against measurements. Where 17 of our saddles' energies from the gas were set against experiments, mostly for small molecules on silicon and metals, r²SCAN+rVV10 was off by 0.38 eV on average (70% of their mean size), and too low in 16. On the same structures the error was 0.30 eV (55%) in rev-vdW-DF2, 0.28 eV (51%) in RPBE.", "In 94 random steps of this kind, a second search with two to four times the tries found a path more than 0.1 eV lower, or one with no barrier, in 6, where barriers averaged 1.0 eV. Six slower ones hadn't ended, and neither search can find a mechanism that wasn't among its routes.", "On our structures, mostly of non-metals, VASP's single points repeated 133 of r²SCAN+rVV10's barriers to 0.008 eV on average (1% of their mean size), and 159 reaction energies to 0.012 eV (1%). A finer k-mesh moved such values by under 0.01 eV on average (under 1%), and by 0.17 eV at most.", "Energies are electronic ones, extrapolated to no smearing, with no zero-point, thermal or entropy terms and no spin–orbit coupling. They hold for this slab and coverage, and the slab's size wasn't varied for this case."], "reacting_bonds": {"site_and_mechanism": "the Al atom enters the Al–H bond", "bonds_to_form": ["Al127–Al6", "Al127–H125"], "bonds_to_break": ["Al6–H125"]}, "outcome": "One saddle was found on the path.", "values": [{"quantity": "barrier", "definition": "The energy of the saddle less that of the path's start.", "eV": {"r²SCAN+rVV10": 1.44, "HSE06-D3(BJ)": 1.48, "rev-vdW-DF2": 1.37, "RPBE": 1.34, "ωB97M-V": 1.58}, "agreement": "The slab's 4 methods with dispersion span 0.21 eV, or 15% of r²SCAN+rVV10's value.", "zero_point_term_to_add_eV": {"r²SCAN+rVV10": -0.06}}, {"quantity": "saddle's energy from the gas", "definition": "The energy of the saddle less that of the reactants apart. It's negative where the saddle lies below the gas's level.", "eV": {"r²SCAN+rVV10": -1.88, "HSE06-D3(BJ)": -1.91, "rev-vdW-DF2": -1.58, "RPBE": -1.24, "ωB97M-V": -1.37}, "agreement": "The slab's 4 methods with dispersion agree on the sign, and span 0.54 eV, or 29% of r²SCAN+rVV10's value. RPBE, without dispersion, has the same sign as r²SCAN+rVV10.", "zero_point_term_to_add_eV": {"r²SCAN+rVV10": 0.07}}, {"quantity": "reverse barrier", "definition": "The energy of the saddle less that of the path's end.", "eV": {"r²SCAN+rVV10": 1.12, "HSE06-D3(BJ)": 1.18, "rev-vdW-DF2": 1.03, "RPBE": 0.75, "ωB97M-V": 1.31}, "agreement": "The slab's 4 methods with dispersion span 0.28 eV, or 25% of r²SCAN+rVV10's value.", "zero_point_term_to_add_eV": {"r²SCAN+rVV10": -0.02}}, {"quantity": "adsorption energy", "definition": "The energy of the path's start less that of the reactants apart. It's negative where the gas binds, before it reacts. Only places near the reacting sites were searched.", "eV": {"r²SCAN+rVV10": -3.32, "HSE06-D3(BJ)": -3.39, "rev-vdW-DF2": -2.95, "RPBE": -2.58, "ωB97M-V": -2.95}, "agreement": "The slab's 4 methods with dispersion agree on the sign, and span 0.44 eV, or 13% of r²SCAN+rVV10's value. RPBE, without dispersion, has the same sign as r²SCAN+rVV10.", "zero_point_term_to_add_eV": {"r²SCAN+rVV10": 0.13}}, {"quantity": "reaction energy", "definition": "The energy of the path's end less that of the reactants apart. It's negative where the step releases energy. The product is the minimum in which this path ends, and may not be the lowest.", "eV": {"r²SCAN+rVV10": -3.01, "HSE06-D3(BJ)": -3.09, "rev-vdW-DF2": -2.6, "RPBE": -2.0, "ωB97M-V": -2.68}, "agreement": "The slab's 4 methods with dispersion agree on the sign, and span 0.49 eV, or 16% of r²SCAN+rVV10's value. RPBE, without dispersion, has the same sign as r²SCAN+rVV10.", "zero_point_term_to_add_eV": {"r²SCAN+rVV10": 0.09}}], "rate_constants": {"about": "log₁₀ of rates in s⁻¹ over one saddle at one site, by harmonic transition-state theory. Each takes its method's energies, and r²SCAN+rVV10's quantum vibrations of the atoms that the zero-point terms cover, with those under 50 cm⁻¹ raised to that. The spread is that of the methods with dispersion. It isn't the whole error, since tunnelling, other paths, anharmonic motion and the other atoms' entropy are left out. None is given where a barrier is too low for the theory, or from a molecule that the method binds by under 3kT. They haven't been checked against measurements, and aren't rates of growth or etching.", "tables": [{"of": "From the path's start over the saddle. The molecule can desorb instead, so this doesn't rank gases by how readily they react.", "rates": [{"celsius": 1100, "log10_per_second": {"r²SCAN+rVV10": 8.0, "HSE06-D3(BJ)": 7.9, "rev-vdW-DF2": 8.3, "RPBE": 8.4, "ωB97M-V": 7.5}, "spread_in_decades": 0.8}, {"celsius": 1350, "log10_per_second": {"r²SCAN+rVV10": 8.8, "HSE06-D3(BJ)": 8.7, "rev-vdW-DF2": 9.0, "RPBE": 9.2, "ωB97M-V": 8.4}, "spread_in_decades": 0.6}, {"celsius": 1600, "log10_per_second": {"r²SCAN+rVV10": 9.4, "HSE06-D3(BJ)": 9.3, "rev-vdW-DF2": 9.6, "RPBE": 9.7, "ωB97M-V": 9.0}, "spread_in_decades": 0.6}]}, {"of": "Backwards from the path's end over the saddle.", "rates": [{"celsius": 1100, "log10_per_second": {"r²SCAN+rVV10": 9.4, "HSE06-D3(BJ)": 9.2, "rev-vdW-DF2": 9.8, "RPBE": 10.8, "ωB97M-V": 8.7}, "spread_in_decades": 1.1}, {"celsius": 1350, "log10_per_second": {"r²SCAN+rVV10": 10.1, "HSE06-D3(BJ)": 9.9, "rev-vdW-DF2": 10.4, "RPBE": 11.2, "ωB97M-V": 9.5}, "spread_in_decades": 0.9}, {"celsius": 1600, "log10_per_second": {"r²SCAN+rVV10": 10.6, "HSE06-D3(BJ)": 10.4, "rev-vdW-DF2": 10.8, "RPBE": 11.5, "ωB97M-V": 10.0}, "spread_in_decades": 0.8}]}]}, "states": {"about": "All of these are r²SCAN+rVV10's, unless a key names another method. An atom's number is its place in the cell, and a bonded neighbour is any atom within about 1.3 times the sum of the covalent radii, which at a saddle can be a mere contact. Energies count from the surface before the step, with any arriving gas far away. An imaginary wavenumber is from DFT's curvature along a direction that the optimiser's model gave, so its size is a lower limit. Stiff vibrations are the harmonic ones above 1300 cm⁻¹, of the atoms around the reacting bonds alone. Bader's charges are left out where their basins were doubtful, and on a slab with covalent bonds between like atoms, where their signs can mislead. Löwdin's are on another scale, and are too positive by the electrons that their orbitals miss, as their mean shows. A slab's gap and edges are those of the whole thin slab at its k-points, surface states and underside included, so they aren't the material's own. Those points omit Γ, so they can overstate even the slab's gap, and serve only to compare states. Where a molecule has no bound empty level, its LUMO is a state of its box. The dipole is the whole cell's, and is positive where its positive end is on top.", "in_order": [{"state": "the surface before the step", "is": "a minimum", "lengths_Å": {"Al6–H125": 1.58}, "stiff_vibrations_per_cm": [1946], "bonded_neighbours_Å": {"Al6": "H125 1.58, N17 1.91, N16 1.93, N20 1.93", "H125": "Al6 1.58"}, "bader_charges_e": {"Al6": 2.44, "H125": -0.74}, "loewdin_charges_e": {"Al6": 0.92, "H125": -0.16, "mean of all atoms": 0.03}, "gap_eV": {"r²SCAN+rVV10": 4.08, "HSE06-D3(BJ)": 4.86}, "band_edges_from_the_vacuum_eV": {"r²SCAN+rVV10": {"highest_filled": -8.15, "lowest_empty": -4.07}, "HSE06-D3(BJ)": {"highest_filled": -8.65, "lowest_empty": -3.79}}, "dipole_e_Å": -0.35}, {"state": "the arriving gas", "is": "a molecule of AlCH₃", "stiff_vibrations_per_cm": [1418, 1418, 2980, 3055, 3056], "bonded_neighbours_Å": {"Al127": "C128 1.98"}, "bader_charges_e": {"Al127": 0.81}, "loewdin_charges_e": {"Al127": 0.45, "mean of all atoms": 0.03}, "homo_lumo_gap_eV": {"r²SCAN+rVV10": 2.89, "HSE06-D3(BJ)": 3.46}}, {"state": "the path's start", "is": "a minimum", "energy_eV": -3.32, "lengths_Å": {"Al127–Al6": 3.02, "Al127–H125": 1.87, "Al6–H125": 1.68}, "stiff_vibrations_per_cm": [1441, 1444, 1602, 3029, 3106, 3115], "bonded_neighbours_Å": {"Al6": "H125 1.68, N20 1.87, N17 1.89, N16 1.90", "H125": "Al6 1.68, Al127 1.87", "Al127": "H120 1.87, H125 1.87, C128 1.94, Al10 2.57"}, "loewdin_charges_e": {"Al6": 1.03, "H125": -0.17, "Al127": 0.68, "mean of all atoms": 0.03}, "gap_eV": {"r²SCAN+rVV10": 2.8, "HSE06-D3(BJ)": 3.43}, "dipole_e_Å": 0.09, "other_bonds_since_the_reactants": "Al10–Al127 and H120–Al127 formed"}, {"state": "the saddle", "is": "a saddle", "energy_eV": -1.88, "lengths_Å": {"Al127–Al6": 2.78, "Al127–H125": 1.6, "Al6–H125": 3.12}, "angles_deg": {"H125–Al6–Al127": 31, "Al6–H125–Al127": 63}, "imaginary_wavenumber_per_cm": 163, "stiff_vibrations_per_cm": [1426, 1444, 1847, 3016, 3095, 3107], "bonded_neighbours_Å": {"Al6": "N20 1.88, N17 1.90, N16 1.96, Al127 2.78", "H125": "Al127 1.60", "Al127": "H125 1.60, H120 1.83, C128 1.97, Al6 2.78, Al10 2.88"}, "loewdin_charges_e": {"Al6": 0.96, "H125": -0.14, "Al127": 0.45, "mean of all atoms": 0.03}, "gap_eV": {"r²SCAN+rVV10": 2.29, "HSE06-D3(BJ)": 2.83}, "dipole_e_Å": -0.07, "other_bonds_since_the_reactants": "Al10–Al127 and H120–Al127 formed"}, {"state": "the path's end", "is": "a minimum", "energy_eV": -3.01, "lengths_Å": {"Al127–Al6": 2.56, "Al127–H125": 1.58, "Al6–H125": 4.02}, "stiff_vibrations_per_cm": [1409, 1454, 1945, 2928, 2955, 3043], "bonded_neighbours_Å": {"Al6": "N20 1.91, N17 1.93, N16 1.93, Al127 2.56", "H125": "Al127 1.58", "Al127": "H125 1.58, H120 1.82, C128 2.27, Al6 2.56"}, "loewdin_charges_e": {"Al6": 0.78, "H125": -0.15, "Al127": 0.56, "mean of all atoms": 0.03}, "gap_eV": {"r²SCAN+rVV10": 2.98, "HSE06-D3(BJ)": 3.62}, "dipole_e_Å": 0.06, "other_bonds_since_the_reactants": "Al10–C128 and H120–Al127 formed"}]}, "structures": {"about": "Positions in Å of the reacting groups and the atoms that hold them, with the vacuum along +z. The slab is periodic in its plane, so two bonded atoms may be printed a cell apart. The minima and saddles are r²SCAN+rVV10's.", "the path's start": "Al6 3.58 3.16 16.06; Al10 3.56 6.17 16.14; N16 4.47 1.58 15.50; N17 1.80 3.11 15.45; N20 4.50 4.65 15.41; H120 1.17 4.64 17.72; H125 3.44 3.34 17.72; Al127 2.89 5.02 18.34; C128 2.73 4.82 20.26; H129 3.71 4.76 20.74; H130 2.20 5.68 20.68; H131 2.18 3.92 20.54", "the saddle": "Al6 3.54 3.28 16.09; Al10 3.56 6.05 16.05; N16 4.44 1.63 15.55; N17 1.77 3.09 15.43; N20 4.57 4.65 15.32; H120 1.00 4.64 17.78; H125 2.74 3.18 19.11; Al127 2.72 4.61 18.40; C128 3.05 6.25 19.45; H129 3.99 6.10 19.98; H130 3.12 7.20 18.92; H131 2.25 6.35 20.19", "the path's end": "Al6 3.55 3.16 16.14; Al10 3.58 6.18 16.16; N16 4.47 1.58 15.50; N17 1.78 3.09 15.39; N20 4.50 4.67 15.45; H120 1.09 4.56 17.71; H125 2.39 3.95 19.90; Al127 2.72 4.10 18.36; C128 3.54 6.21 18.19; H129 4.42 5.82 18.72; H130 3.67 7.30 18.27; H131 2.66 6.14 18.85"}, "run_times": ["relaxations with the learned potential PET-MAD and D3(BJ) (126 atoms): 29 s on 8 vCPUs (Intel Xeon).", "search for the step's paths with the learned potential PET-MAD and D3(BJ) (131 atoms): 2,469 s on 16 vCPUs (Intel Xeon).", "r²SCAN+rVV10 relaxation in our DFT code, with the learned potential PET-MAD choosing the steps, 2 runs (126 to 131 atoms): 48 to 745 s each on 16 vCPUs (AMD EPYC, Intel Xeon).", "r²SCAN+rVV10 single point in our DFT code, with a search for lower electronic states, 5 runs (126 to 131 atoms): 72 to 437 s each on 16 vCPUs (AMD EPYC, Intel Xeon).", "r²SCAN+rVV10 relaxation of a molecule in our DFT code, with the learned potential PET-MAD choosing the steps (5 atoms): 22 s on 8 vCPUs (AMD EPYC).", "r²SCAN+rVV10 single point of a molecule in our DFT code, with a search for lower electronic states (5 atoms): 33 s on 8 vCPUs (AMD EPYC).", "r²SCAN+rVV10 search for saddles and their ends in our DFT code, with the learned potential PET-MAD choosing the steps (131 atoms): 3,813 s on 16 vCPUs (Intel Xeon).", "rev-vdW-DF2 single point of a molecule in our DFT code, with a search for lower electronic states (5 atoms): 14 s on 8 vCPUs (AMD EPYC).", "RPBE single point of a molecule in our DFT code, with a search for lower electronic states (5 atoms): 26 s on 8 vCPUs (Intel Xeon).", "HSE06-D3(BJ) single point of a molecule in our DFT code, with a search for lower electronic states (5 atoms): 14 s on 8 vCPUs (AMD EPYC).", "ωB97M-V single point of a molecule in our DFT code, with a search for lower electronic states (5 atoms): 36 s on 8 vCPUs (AMD EPYC).", "rev-vdW-DF2 single point in our DFT code, with a search for lower electronic states (126 atoms): 51 s on 16 vCPUs (AMD EPYC).", "RPBE single point in our DFT code, with a search for lower electronic states (126 atoms): 41 s on 16 vCPUs (AMD EPYC).", "HSE06-D3(BJ) single point in our DFT code, with a search for lower electronic states (126 atoms): 20 s on one H200.", "ωB97M-V single point in our DFT code, with a search for lower electronic states (126 atoms): 5,198 s on 16 vCPUs (Intel Xeon).", "rev-vdW-DF2 single points on 3 structures in our DFT code, with a search for lower electronic states (131 atoms): 283 s on 16 vCPUs (AMD EPYC).", "RPBE single points on 3 structures in our DFT code, with a search for lower electronic states (131 atoms): 164 s on 16 vCPUs (AMD EPYC).", "HSE06-D3(BJ) single points on 3 structures in our DFT code, with a search for lower electronic states (131 atoms): 61 s on one H100.", "ωB97M-V single points on 3 structures in our DFT code, with a search for lower electronic states (131 atoms): 152 s on one H100.", "r²SCAN+rVV10 force constants by finite differences in our DFT code, 4 runs (126 to 131 atoms): 237 to 628 s each on 16 vCPUs (AMD EPYC).", "r²SCAN+rVV10 force constants by finite differences in our DFT code (5 atoms): 126 s on 8 vCPUs (Intel Xeon)."]}